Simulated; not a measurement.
{"formula": "Sm5Tl3", "space_group": "I4/mcm", "property": "magnetic ground state among collinear orders", "method": {"name": "r²SCAN", "program": "our DFT code", "known_error": "On metals with no moment on V to Ni or in an f shell in our tests, it told rightly whether a magnet has a net moment or is an antiferromagnet in 4 of 7, gave moments to 7 of 18 that have no magnetic order, and made weak magnets' moments several times too large. Its competing phases and elements may have used one too. Put on one zero, their energies agreed within 0.13 meV per atom in nine of ten, but about one magnetic run in fifty ended in another state."}, "notes": ["The moments are spins alone, and a site's is that within a sphere whose radius is about 0.4 of its atom's shortest bond.", "A label such as Sm1 counts that element's sites, in the structure's order.", "The values with spin–orbit coupling rest on a further run, with no atom moved and the spins started along c. All the others leave it out. That run, and the one without it on the same k-points, are VASP's in r²SCAN, since our DFT code can't add it with our PAW files that hold 4f electrons in the core. VASP's hold them there too.", "The polarisation is averaged over about 0.1 eV.", "Sm is calculated as trivalent, with its 4f electrons held in the core, so their moment and levels are left out. Its PAW file is pslibrary's, regenerated with an added f projector that was set by agreement with VASP.", "The ground state's values with spin–orbit coupling are our DFT code's without it, plus the changes that VASP finds in r²SCAN, since our DFT code can't add it with our PAW files that hold 4f electrons in the core."], "caution": "Some of these results are doubtful; see the notes after them.", "values": {"magnetic_order_without_4f_moments": "ferromagnetic", "kind_of_order_is_decided_in_this_method": false, "net_moment_without_4f_moments_μB_per_formula_unit": 1.09, "magnetisation_without_4f_moments_T": 0.053, "site_moments_without_4f_moments_μB": {"Sm1": 0.2, "Sm2": 0.09, "Tl2": -0.05}, "spin_polarisation_at_fermi_level_percent_without_4f_moments": 49, "with_spin_orbit": {"net_spin_moment_without_4f_moments_μB_per_formula_unit": 0.93}, "without_it_on_the_same_k_points": {"net_spin_moment_without_4f_moments_μB_per_formula_unit": 1.0}, "list_of_orders": [{"order": "parallel spins", "energy_meV_per_magnetic_atom": 0}, {"order": "parallel spins (no moment on Sm)", "energy_meV_per_magnetic_atom": 1.9}, {"order": "no moments", "energy_meV_per_magnetic_atom": 23}]}, "structure": {"cell": {"a": 12.39, "c": 6.23}, "sites": [["Sm", "4b", 0, 0.5, 0.25], ["Sm", "16k", 0.0851, 0.217, 0], ["Tl", "4a", 0, 0, 0.25], ["Tl", "8h", 0.1599, 0.6599, 0]], "relaxed_in": "r²SCAN", "starting_structure": "a calculated one from the Materials Project"}, "ground_state": {"method": "r²SCAN", "program": "our DFT code", "energy_above_hull_meV_per_atom": 0}, "notes_on_the_results": {"notes": ["By their coarse meshes of k-points, the list's energies can be several meV off.", "Its only moments lie outside the 4f shells of Sm. The real crystal's order would be set by the 4f moments, which are left out.", "Learned potentials relaxed some other structures of this formula and put them higher, and DFT didn't calculate them, so one may still be lower.", "The magnetic order is undecided, since the lowest states are too close to rank with confidence. One of them has a net moment of 0.7 μB per formula unit, and the values are for another. DFT often gives a metal weak moments, outside its 4f shells, that the real one lacks, so this one's may not be real. In the real crystal, ordered 4f spins can induce such weak moments, and set their order.", "This is the lowest state found from eight collinear starts. The list's distances and energies, per magnetic atom, are from rougher runs with fewer k-points, on the structure relaxed from parallel spins. With the two compared states relaxed and with the full k-points, the best other state lies 22 meV per magnetic atom higher. Most of the moment lies outside the spheres of the atoms that count as magnetic, so these energies aren't couplings between those atoms' spins. The atoms that count as magnetic here are 1/5 of the Sm."]}}